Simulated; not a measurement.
{"material": "amorphous Si₃₁C₂₈H₂₆N₁₅ at 2.413 g/cm³", "family": "covalent amorphous films", "design": {"base": "C", "second": "H", "second_percent": 26, "third": "N", "third_percent": 15, "fourth": "Si", "fourth_percent": 31, "packing": 95}, "nominal_atomic_percent": {"C": 28.0, "H": 26.0, "N": 15.0, "Si": 31.0}, "method": "One cell of this glass, which learned potentials quenched from the melt and DFT then relaxed. One cell's values scatter about the glass's. Springs hindered gas molecules from forming while it was hot, and where there is Si they also hinder any O from bonding to C or H. The density is an input. So fast a quench leaves far more dangling bonds than a real film has, and the composition may really crystallise or unmix. VASP then calculated the cells in r²SCAN+rVV10 at one k-point, without spin. A cell counts as relaxed if no force is over 0.15 eV/Å. A learned potential proposes how the ions follow a strain or a field, and directions in which it slides are pinned. That can leave one cell's modulus a fifth too high. The moduli are Voigt's averages, an upper bound. Neighbours are counted within 0.4 Å of the sum of their covalent radii but not across four-membered rings, and their means are over the atoms other than hydrogen. The mean bond length averages each kind of bond's median, and leaves out bonds to hydrogen. The formation energy is from the elements' crystals and molecules, whose runs had their own cutoff and k-meshes, with no correction. The electrons' responses are plain r²SCAN's. The spectrum is of independent electrons on a finer mesh, with the empty bands raised by HSE06's shift. The index is at 633 nm, from ε∞ in a finite field, with that spectrum's dispersion. A defect's absorption can pull a cell's index below √ε∞.", "check_against_measurements": {"summary": "Against measurements on deposited films, at their measured densities, this method's mean error, and its root-mean-square error in a change, were: Young's modulus 15% high and 31% (9 cases, and 4 with no value); index 31% high and 76% (10 cases, and 7 with no value); dielectric constant κ 4% low and 23% (13 cases, and 1 with no value). Over amorphous materials of all sorts, they were 1% high and 2% for 50 bond lengths, and 1% high and 13% for 53 coordination numbers. The index did no better than predicting no change. No formation energy or thermal conductivity was compared.", "properties": {"Young's modulus": {"bar": "missed, with an error in a change of 31%, against a bar of 22% and 143% for predicting no change", "least_change_taken_as_resolved": "37%"}, "dielectric constant κ": {"bar": "missed, with an error in a change of 23%, against a bar of 15% and 40% for predicting no change", "least_change_taken_as_resolved": "27%"}, "mean bond length": {"bar": "missed, with an error in a change of 2.7% among films, against a bar of 2% and 22% for predicting no change", "least_change_taken_as_resolved": "4%"}, "mean coordination number": {"bar": "missed, with an error in a change of 13% (15% among films), against a bar of 10% and 69% for predicting no change", "least_change_taken_as_resolved": "17%"}}, "failed": {"refractive index": "an error in a change of 76%, against a bar of 3.5% and 18% for predicting no change"}}, "atoms_in_the_cell": {"C": 34, "H": 32, "N": 18, "Si": 38}, "density_g_per_cm3": 2.413, "youngs_modulus_gpa": 170.462, "mean_coordination": 3.733, "mean_bond_length_angstrom": 1.835, "formation_energy_ev_per_atom": -0.187, "pressure_gpa": -0.325, "static_dielectric_constant": 8.552, "refractive_index": 2.361, "bulk_modulus_gpa": 109.105, "shear_modulus_gpa": 68.757, "electronic_dielectric_constant": 5.14, "hse06_gap_between_levels_at_gamma_ev": 1.16, "failures": [], "structure_from_the_learned_potential": {"cubic_cell_side_angstrom": 10.659, "positions_angstrom": {"C": [[8.864, 5.481, 0.576], [4.332, 0.987, 8.091], [2.975, 5.569, 4.627], [6.191, 10.202, 3.542], [0.898, 7.541, 9.763], [5.812, 5.081, 4.131], [2.245, 5.965, 1.63], [3.109, 8.333, 3.326], [2.442, 2.671, 3.499], [3.794, 6.655, 9.625], [10.304, 2.071, 1.579], [8.801, 10.097, 2.217], [0.372, 4.838, 5.949], [5.356, 6.544, 6.358], [8.754, 3.262, 6.786], [7.082, 3.746, 9.309], [0.337, 7.218, 4.582], [8.594, 6.222, 5.752], [9.592, 5.639, 8.597], [8.239, 5.748, 1.838], [8.865, 2.627, 1.339], [3.908, 0.593, 2.294], [2.89, 9.798, 10.422], [4.197, 3.44, 9.754], [1.993, 7.201, 7.115], [4.538, 8.709, 8.233], [6.352, 8.104, 0.975], [5.128, 8.687, 1.01], [8.976, 8.194, 10.396], [5.25, 5.8, 2.811], [6.733, 10.48, 6.583], [1.655, 10.05, 8.095], [6.836, 6.746, 9.044], [0.728, 10.237, 3.664]], "H": [[2.389, 3.471, 2.765], [9.024, 6.133, 2.518], [2.916, 10.099, 0.798], [1.786, 5.039, 2.01], [6.384, 0.274, 2.744], [4.811, 7.391, 5.907], [8.816, 3.086, 0.358], [3.228, 9.438, 5.939], [8.906, 7.335, 0.417], [8.135, 1.812, 1.289], [4.748, 4.133, 9.13], [2.596, 4.631, 4.232], [3.753, 3.319, 1.086], [1.789, 1.889, 3.136], [0.978, 7.614, 7.212], [7.639, 1.951, 10.068], [2.393, 1.955, 6.262], [3.254, 8.506, 4.403], [6.429, 3.765, 10.184], [3.048, 0.84, 1.682], [6.405, 3.953, 8.474], [7.661, 3.346, 6.901], [0.244, 2.877, 2.013], [5.106, 5.036, 2.032], [4.772, 2.534, 9.871], [5.019, 1.665, 8.599], [8.03, 10.618, 1.639], [2.011, 3.024, 4.428], [0.761, 3.82, 5.956], [1.655, 0.114, 3.888], [5.371, 3.622, 6.989], [7.176, 10.539, 9.764]], "N": [[9.387, 0.53, 8.009], [7.158, 7.558, 3.786], [4.058, 4.019, 0.422], [0.107, 10.43, 10.6], [8.918, 9.276, 4.949], [10.246, 5.397, 0.523], [1.773, 4.84, 9.497], [10.328, 2.837, 9.415], [6.998, 9.776, 9.109], [9.698, 1.336, 4.483], [4.47, 3.666, 6.512], [9.607, 8.624, 7.476], [0.286, 8.155, 1.777], [4.54, 1.204, 5.152], [7.055, 2.208, 4.694], [2.0, 1.789, 9.994], [9.147, 4.015, 3.918], [7.593, 2.366, 9.147]], "Si": [[4.532, 5.095, 5.512], [8.077, 10.087, 7.635], [8.707, 2.644, 4.992], [10.222, 10.464, 5.086], [6.705, 6.84, 2.293], [3.842, 2.009, 6.522], [4.497, 9.603, 2.62], [0.021, 4.555, 9.645], [9.881, 7.493, 8.926], [6.141, 3.277, 3.594], [5.522, 10.19, 7.857], [2.142, 6.542, 8.826], [9.913, 5.461, 4.591], [9.497, 7.847, 5.702], [0.747, 6.8, 0.854], [9.86, 9.289, 0.95], [3.454, 6.52, 3.066], [4.103, 8.508, 10.079], [1.123, 8.475, 3.296], [4.141, 1.845, 3.547], [7.951, 5.405, 9.487], [8.122, 3.902, 2.514], [7.752, 9.207, 3.641], [6.856, 6.38, 5.103], [2.836, 0.508, 9.152], [1.568, 6.21, 5.606], [6.193, 0.667, 5.065], [2.514, 3.152, 8.914], [0.383, 1.544, 10.562], [9.1, 2.229, 8.3], [1.267, 9.364, 9.8], [7.208, 8.184, 10.004], [3.152, 5.407, 0.151], [2.905, 8.864, 7.254], [5.266, 6.957, 8.206], [9.438, 5.001, 6.91], [10.08, 0.709, 2.868], [0.026, 10.217, 7.312]]}}, "structure_relaxed_by_dft": {"cubic_cell_side_angstrom": 10.659, "positions_angstrom": {"C": [[8.884, 5.489, 0.604], [4.293, 0.98, 8.064], [2.985, 5.568, 4.596], [6.202, 10.184, 3.563], [0.915, 7.516, 9.776], [5.826, 5.093, 4.126], [2.267, 5.996, 1.643], [3.127, 8.365, 3.347], [2.487, 2.658, 3.37], [3.813, 6.643, 9.647], [10.295, 2.075, 1.583], [8.806, 10.097, 2.227], [0.39, 4.83, 5.953], [5.339, 6.51, 6.393], [8.761, 3.259, 6.779], [7.068, 3.707, 9.298], [0.348, 7.225, 4.591], [8.609, 6.217, 5.774], [9.602, 5.615, 8.615], [8.256, 5.78, 1.859], [8.848, 2.615, 1.354], [4.068, 0.628, 2.173], [2.874, 9.789, 10.451], [4.156, 3.424, 9.752], [2.028, 7.173, 7.116], [4.535, 8.699, 8.238], [6.395, 8.124, 0.981], [5.15, 8.699, 0.995], [8.991, 8.204, 10.377], [5.263, 5.805, 2.804], [6.694, 10.554, 6.589], [1.661, 10.022, 8.112], [6.861, 6.749, 9.029], [0.741, 10.246, 3.671]], "H": [[2.431, 3.508, 2.69], [9.04, 6.16, 2.548], [2.885, 10.079, 0.833], [1.815, 5.067, 2.029], [6.392, 0.245, 2.751], [4.777, 7.347, 5.934], [8.766, 3.005, 0.343], [3.244, 9.44, 5.958], [8.89, 7.34, 0.39], [8.11, 1.802, 1.4], [4.761, 4.14, 9.196], [2.604, 4.623, 4.209], [3.707, 3.279, 1.1], [1.895, 1.864, 2.918], [1.005, 7.565, 7.214], [7.593, 1.881, 10.039], [2.364, 1.807, 6.159], [3.257, 8.51, 4.434], [6.419, 3.718, 10.18], [3.25, 0.906, 1.513], [6.41, 3.912, 8.444], [7.667, 3.354, 6.896], [0.241, 2.871, 2.035], [5.133, 5.044, 2.014], [4.752, 2.525, 9.86], [4.982, 1.684, 8.538], [8.026, 10.606, 1.644], [2.009, 2.916, 4.316], [0.785, 3.812, 5.987], [1.666, 0.135, 3.885], [4.444, 3.998, 7.455], [7.041, 10.551, 9.814]], "N": [[9.395, 0.523, 7.998], [7.175, 7.561, 3.823], [4.021, 3.983, 0.44], [0.094, 10.429, 10.599], [8.94, 9.277, 4.966], [10.253, 5.387, 0.544], [1.784, 4.84, 9.526], [10.304, 2.834, 9.448], [6.956, 9.805, 9.116], [9.721, 1.347, 4.505], [4.436, 3.653, 6.501], [9.723, 8.56, 7.463], [0.285, 8.161, 1.786], [4.555, 1.279, 5.08], [7.091, 2.216, 4.625], [1.993, 1.799, 9.995], [9.156, 4.032, 3.901], [7.588, 2.331, 9.132]], "Si": [[4.54, 5.073, 5.491], [8.006, 10.203, 7.665], [8.728, 2.66, 4.981], [10.241, 10.472, 5.107], [6.718, 6.871, 2.312], [3.801, 1.988, 6.472], [4.511, 9.604, 2.597], [0.032, 4.539, 9.651], [9.91, 7.471, 8.931], [6.164, 3.313, 3.567], [5.482, 10.196, 7.858], [2.16, 6.526, 8.835], [9.918, 5.463, 4.592], [9.519, 7.84, 5.72], [0.766, 6.808, 0.873], [9.854, 9.292, 0.951], [3.475, 6.544, 3.068], [4.116, 8.523, 10.091], [1.144, 8.483, 3.308], [4.201, 1.875, 3.453], [7.95, 5.388, 9.481], [8.13, 3.921, 2.499], [7.777, 9.206, 3.648], [6.865, 6.387, 5.131], [2.818, 0.503, 9.171], [1.586, 6.194, 5.593], [6.192, 0.705, 5.03], [2.476, 3.149, 8.835], [0.395, 1.537, 10.575], [9.111, 2.233, 8.298], [1.266, 9.346, 9.816], [7.223, 8.192, 10.011], [3.15, 5.39, 0.167], [2.905, 8.843, 7.273], [5.257, 6.949, 8.234], [9.462, 4.992, 6.919], [10.092, 0.712, 2.878], [0.023, 10.16, 7.336]]}}, "run_times": ["melt and quenches on learned NEPs in LAMMPS, and an anneal on PET-MAD-S 1.6, 6 runs (121 to 123 atoms): 6,033 to 8,144 s each on 4 vCPUs (AMD EPYC).", "r²SCAN+rVV10 relaxation in VASP, 6 runs (121 to 123 atoms): 543 to 1,271 s each on 16 vCPUs (AMD EPYC, Intel Xeon).", "r²SCAN response to a field in VASP, 4 runs (121 to 122 atoms): 993 to 2,095 s each on 16 vCPUs (AMD EPYC, Intel Xeon).", "r²SCAN+rVV10 force constants in VASP, 4 runs (121 to 122 atoms): 370 to 840 s each on 16 vCPUs (AMD EPYC, Intel Xeon).", "r²SCAN+rVV10 elastic constants in VASP, 6 runs (121 to 123 atoms): 774 to 1,353 s each on 16 vCPUs (AMD EPYC, Intel Xeon).", "HSE06 levels in VASP, 4 runs (121 to 122 atoms): 110 to 237 s each on 16 vCPUs (AMD EPYC).", "r²SCAN optical spectrum in VASP, 4 runs (121 to 122 atoms): 387 to 707 s each on 16 vCPUs (AMD EPYC, Intel Xeon)."]}